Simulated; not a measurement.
{"material": "amorphous SiO₂/largely crystalline HfO₂ with an oxide layer of Ac, at 10.9×10¹⁴ cations/cm²", "family": "thinner and thicker dipole layers between amorphous silica and largely crystalline hafnia", "design": {"dopant": "Ac", "codopant": null, "share": 50, "cations": 12}, "added_cations_1e14_per_cm2": {"Ac": 10.88}, "method": "Learned potentials made this structure. NEP89 quenched the two films, and PET-MAD relaxed them, and then, with every mass set to 25 u, melted the middle of the stack at 5000 K, held it at 3200 K for 4.5 ps, cooled it to 1400 K in 9 ps and then to 100 K, and relaxed it. r²SCAN at 500 eV (PAW, Γ point, dipole correction) then relaxed it for up to 12 steps, towards 0.12 eV/Å. Atoms tagged 0 stayed where the potentials put them, and those tagged 2 moved as one body. The undoped stacks' and crystalline oxides' values were calculated beforehand in the DFT code, with the same PAW files. A threshold shift is the vacuum step of a blank, which is the same stack with a layer of HfO₂, less this stack's. The blank's layer has as many cations as this one. What HSE06 adds to the blank is taken from a blank with eight. No cell was tested for whether bonds still join the silica to the hafnia.", "check_against_measurements": "At this dose the method failed its check. With La, Al and Y, mean shifts from the blank were 0.37 V off, where predicting no shift gives 0.29, though the three came out in the measured order. From the stack with no layer, which wasn't the check's zero, they were 0.20 V off. The measured values were interpolated or scaled from other doses, and the other elements and quantities are unchecked at this one. No measured shift was compared for Ac.", "limits": "There is no silicon channel, gate metal or fixed charge, and the layer was put at the interface by hand. The potentials have no explicit long-range electrostatics. PET-MAD's energies favour large dipoles more than r²SCAN's do, so it probably exaggerates differences between layers. The slab's free faces can set its gap. The melt's height is fixed by an assumed volume for each oxide, which the added thickness mostly repeats.", "note": "This is one small glass. Its step scatters from glass to glass by 0.6 to 1.2 V, depending on the layer, so only the mean of many is a prediction. A state's shares are as the DFT code divides it among the atoms, and another division would give other shares.", "zero_of_the_shifts": "The blank only adds HfO₂ to HfO₂, which should shift nothing, yet its vacuum step lies 0.41 ± 0.05 V from that of the stack with no layer, for an unknown cause. So the zero of these shifts is unsure by about that much, and those from the blank were mostly more negative than the measured ones.", "threshold_shift_of_all_cells_V": {"mean": -0.761, "standard_error": 0.081, "cells": 127, "mean_from_the_stack_with_no_layer": -0.349}, "r2SCAN": {"vacuum_step_hafnia_less_silica_eV": -1.494, "slab_gap_eV": 3.779, "highest_filled_state_shares": {"Si": 0.0, "O": 0.91, "Hf": 0.01, "Ac": 0.07}, "lowest_empty_state_shares": {"Si": 0.0, "O": 0.43, "Hf": 0.55, "Ac": 0.02}, "threshold_shift_V": -0.756, "largest_force_left_eV_per_angstrom": 0.48, "dopants": {"Ac": {"effective_coordination_number": 6.11, "oxygen_bond_angstrom": 2.572, "share_of_its_oxygens_on_Si": 0.4, "share_of_its_oxygens_on_Hf": 0.49}}, "Si_O_Si_bridges": 41, "oxygens_on_one_Si": 14, "O_O_bonds": 0}, "structure_from_the_learned_potentials": {"cell_angstrom": [10.5, 10.5, 32.0], "elements": "Si O O O O Si Si O O O Si O Si O O Si Si O Si Si O O O O O O O Si O O Si O O O O O O O Si O Si Si O O Si O Si O O O O Si O O O O Si O O O Si O O Si O O Si O O Si Si Si O Hf Hf O O O O O O O O Hf O Hf O O O O O Hf O Hf O Hf O O O O O Hf Hf O O Hf Hf O O O O O Hf Hf O O O O Hf Hf O O O O Hf Hf O O O O Hf Hf O O Hf Hf O Hf Hf O O O Hf O O Ac Ac Ac Ac O O Ac O O O O O O O Ac O Ac O Ac O O Ac O O O Ac Ac Ac O", "tags": "000001011011011100101010101100101100001101100101011011011110000110100100221222121111112221212121122121112212111222111122122112111222222112212211111111111111111111111111111111", "positions_angstrom": [[2.89, 8.423, 5.999], [7.888, 6.806, 6.347], [8.286, 2.009, 7.325], [9.665, 8.575, 5.851], [4.387, 8.602, 5.424], [7.037, 2.122, 17.34], [6.776, 9.222, 8.88], [4.503, 4.243, 9.825], [0.212, 4.644, 10.238], [8.072, 8.752, 8.017], [10.394, 8.498, 11.172], [8.236, 3.621, 12.685], [1.938, 3.24, 7.066], [7.121, 10.162, 10.214], [10.175, 5.429, 13.131], [9.633, 5.836, 9.966], [1.843, 8.073, 8.54], [3.144, 2.26, 6.586], [8.63, 5.222, 12.686], [1.388, 6.0, 6.541], [5.519, 2.114, 10.859], [4.971, 0.527, 5.834], [3.638, 8.626, 12.419], [1.742, 9.541, 5.642], [2.514, 3.944, 11.317], [8.966, 5.626, 8.535], [10.269, 7.344, 10.024], [8.721, 2.042, 12.758], [0.643, 9.047, 7.999], [0.4, 2.81, 6.762], [10.34, 1.065, 10.414], [2.182, 4.626, 6.303], [3.207, 6.371, 11.083], [7.77, 3.008, 16.184], [7.006, 9.18, 5.589], [5.868, 2.868, 6.278], [1.496, 6.551, 8.072], [10.315, 5.756, 6.243], [2.612, 7.826, 11.495], [6.659, 7.906, 9.969], [8.16, 8.385, 6.422], [7.341, 8.755, 11.2], [8.872, 8.597, 11.773], [10.125, 0.452, 6.371], [8.85, 5.644, 6.912], [1.018, 2.128, 10.858], [0.329, 9.528, 6.461], [2.326, 8.469, 10.017], [4.987, 1.571, 8.337], [9.985, 1.879, 13.732], [10.263, 7.009, 15.278], [9.874, 1.693, 7.343], [0.209, 10.031, 10.739], [9.035, 1.525, 11.237], [2.157, 7.042, 5.564], [8.522, 5.744, 11.152], [3.877, 4.893, 11.186], [4.736, 4.863, 12.54], [6.525, 8.816, 12.574], [5.635, 9.435, 7.754], [4.702, 1.822, 6.745], [6.578, 3.609, 8.64], [3.113, 8.473, 7.616], [0.519, 5.793, 14.549], [6.867, 0.544, 16.928], [1.97, 3.516, 8.651], [1.415, 3.573, 10.162], [10.328, 1.296, 8.828], [8.047, 4.34, 6.448], [5.379, 2.856, 9.458], [7.188, 3.207, 7.17], [5.518, 9.542, 6.14], [3.412, 2.097, 24.749], [10.412, 0.627, 26.142], [10.486, 9.087, 22.332], [6.908, 2.096, 24.753], [5.157, 4.584, 26.519], [5.163, 7.025, 26.569], [6.766, 8.272, 20.866], [5.164, 9.834, 26.515], [6.749, 3.793, 20.977], [6.782, 5.613, 18.705], [10.221, 3.044, 20.569], [3.628, 10.273, 22.469], [7.937, 2.374, 18.752], [10.348, 4.195, 22.222], [10.409, 4.624, 24.562], [10.406, 7.348, 24.756], [10.417, 9.876, 24.557], [7.711, 0.848, 21.497], [1.664, 9.831, 26.513], [6.84, 9.614, 22.328], [3.409, 4.625, 24.563], [2.633, 7.207, 21.491], [10.41, 2.099, 24.755], [8.098, 4.402, 19.541], [2.087, 3.398, 18.198], [3.41, 7.346, 24.759], [8.658, 4.584, 26.517], [8.617, 3.235, 22.921], [6.914, 7.344, 24.75], [3.291, 4.111, 22.247], [3.124, 8.971, 18.884], [8.661, 10.089, 19.18], [1.664, 1.772, 26.565], [3.413, 0.626, 26.14], [10.182, 9.558, 17.951], [8.656, 7.028, 26.576], [8.592, 8.573, 22.885], [3.595, 8.994, 20.878], [1.428, 8.586, 17.958], [3.416, 9.87, 24.558], [6.91, 5.878, 26.146], [8.658, 3.214, 25.044], [2.621, 1.082, 21.494], [4.195, 2.021, 13.963], [3.462, 3.461, 20.411], [1.559, 3.297, 22.912], [6.909, 0.629, 26.144], [8.66, 8.464, 25.041], [5.068, 3.355, 22.951], [1.658, 4.58, 26.517], [8.664, 9.837, 26.509], [5.211, 8.559, 22.967], [2.202, 1.96, 19.657], [1.659, 8.462, 25.041], [9.216, 7.744, 17.981], [5.426, 0.684, 22.435], [0.636, 7.99, 20.793], [5.158, 1.777, 26.572], [5.159, 3.216, 25.044], [5.163, 8.462, 25.042], [1.654, 7.023, 26.571], [6.911, 9.874, 24.561], [10.405, 5.876, 26.147], [6.781, 2.422, 22.379], [1.916, 8.656, 22.915], [1.661, 3.214, 25.042], [3.407, 5.876, 26.149], [1.482, 5.501, 21.635], [8.658, 1.777, 26.571], [6.911, 4.622, 24.562], [9.295, 1.2, 20.209], [9.052, 5.45, 21.028], [5.226, 5.288, 15.813], [1.836, 3.081, 13.717], [5.102, 7.397, 14.276], [5.982, 3.633, 14.155], [4.07, 0.739, 16.201], [5.198, 9.836, 14.645], [7.026, 7.943, 15.921], [0.52, 6.299, 19.027], [5.474, 2.643, 17.452], [9.739, 10.466, 16.337], [1.08, 7.952, 12.147], [4.564, 8.804, 17.629], [3.162, 0.531, 18.683], [10.376, 0.296, 21.571], [9.479, 4.713, 18.129], [6.561, 6.18, 22.265], [7.347, 1.3, 13.294], [4.995, 0.326, 12.305], [2.94, 6.885, 19.487], [8.319, 5.904, 16.222], [0.412, 0.952, 18.874], [0.118, 4.441, 15.436], [10.487, 2.496, 16.761], [1.971, 1.799, 15.661], [4.152, 5.962, 21.986], [7.529, 5.813, 13.727], [7.887, 9.92, 14.872], [6.87, 8.545, 18.441], [4.357, 4.679, 18.023], [2.088, 5.608, 14.251]]}, "structure_after_r2SCAN": {"cell_angstrom": [10.5, 10.5, 32.0], "elements": "Si O O O O Si Si O O O Si O Si O O Si Si O Si Si O O O O O O O Si O O Si O O O O O O O Si O Si Si O O Si O Si O O O O Si O O O O Si O O O Si O O Si O O Si O O Si Si Si O Hf Hf O O O O O O O O Hf O Hf O O O O O Hf O Hf O Hf O O O O O Hf Hf O O Hf Hf O O O O O Hf Hf O O O O Hf Hf O O O O Hf Hf O O O O Hf Hf O O Hf Hf O Hf Hf O O O Hf O O Ac Ac Ac Ac O O Ac O O O O O O O Ac O Ac O Ac O O Ac O O O Ac Ac Ac O", "tags": "000001011011011100101010101100101100001101100101011011011110000110100100221222121111112221212121122121112212111222111122122112111222222112212211111111111111111111111111111111", "positions_angstrom": [[2.89, 8.423, 5.999], [7.888, 6.806, 6.347], [8.286, 2.009, 7.325], [9.665, 8.575, 5.851], [4.387, 8.602, 5.424], [6.654, 1.791, 17.206], [6.776, 9.222, 8.88], [4.457, 4.27, 9.74], [0.181, 4.594, 10.234], [8.072, 8.752, 8.017], [10.288, 8.468, 11.162], [8.258, 3.522, 12.647], [1.938, 3.24, 7.066], [7.043, 10.132, 10.229], [10.04, 5.53, 13.151], [9.606, 5.795, 9.978], [1.843, 8.073, 8.54], [3.144, 2.26, 6.586], [8.547, 5.146, 12.65], [1.388, 6.0, 6.541], [5.464, 2.198, 10.888], [4.971, 0.527, 5.834], [3.524, 8.438, 12.388], [1.742, 9.541, 5.642], [2.509, 3.86, 11.289], [8.966, 5.626, 8.535], [10.221, 7.31, 10.015], [8.548, 1.902, 12.641], [0.643, 9.047, 7.999], [0.4, 2.81, 6.762], [10.276, 1.036, 10.399], [2.182, 4.626, 6.303], [2.943, 6.29, 10.859], [7.401, 2.482, 15.93], [7.006, 9.18, 5.589], [5.868, 2.868, 6.278], [1.496, 6.551, 8.072], [10.315, 5.756, 6.243], [2.47, 7.735, 11.438], [6.632, 7.864, 9.892], [8.16, 8.385, 6.422], [7.24, 8.683, 11.182], [8.773, 8.553, 11.746], [10.125, 0.452, 6.371], [8.85, 5.644, 6.912], [0.974, 2.079, 10.858], [0.329, 9.528, 6.461], [2.263, 8.522, 10.013], [4.987, 1.571, 8.337], [9.737, 1.517, 13.633], [10.29, 6.5, 15.663], [9.874, 1.693, 7.343], [0.124, 10.004, 10.74], [8.924, 1.52, 11.094], [2.157, 7.042, 5.564], [8.46, 5.66, 11.111], [3.786, 4.908, 11.089], [4.665, 5.062, 12.411], [6.384, 8.71, 12.507], [5.635, 9.435, 7.754], [4.702, 1.822, 6.745], [6.578, 3.609, 8.64], [3.113, 8.473, 7.616], [0.438, 5.516, 14.563], [6.428, 0.194, 16.958], [1.97, 3.516, 8.651], [1.39, 3.533, 10.158], [10.328, 1.296, 8.828], [8.047, 4.34, 6.448], [5.36, 2.882, 9.461], [7.188, 3.207, 7.17], [5.518, 9.542, 6.14], [2.733, 1.863, 24.445], [9.732, 0.393, 25.838], [9.828, 8.707, 21.867], [6.228, 1.863, 24.45], [4.477, 4.35, 26.215], [4.483, 6.791, 26.266], [6.065, 8.089, 20.579], [4.484, 9.6, 26.211], [6.142, 3.554, 20.587], [6.441, 5.438, 18.538], [9.436, 2.939, 20.384], [2.992, 10.044, 22.163], [7.573, 2.094, 18.572], [9.716, 4.064, 22.007], [9.729, 4.391, 24.258], [9.727, 7.114, 24.453], [9.738, 9.642, 24.254], [7.138, 0.633, 21.269], [0.985, 9.597, 26.209], [6.198, 9.414, 22.023], [2.73, 4.391, 24.26], [2.007, 6.973, 21.102], [9.73, 1.865, 24.452], [7.764, 4.146, 19.389], [1.539, 3.186, 17.998], [2.73, 7.112, 24.455], [7.978, 4.35, 26.214], [7.921, 3.04, 22.66], [6.235, 7.11, 24.447], [2.659, 3.926, 21.953], [2.793, 8.691, 18.537], [8.313, 9.75, 19.214], [0.984, 1.539, 26.262], [2.733, 0.393, 25.836], [9.835, 9.252, 17.948], [7.976, 6.795, 26.273], [7.924, 8.297, 22.574], [2.934, 8.793, 20.592], [1.129, 8.434, 17.594], [2.736, 9.637, 24.255], [6.231, 5.644, 25.842], [7.979, 2.98, 24.74], [2.034, 0.913, 21.236], [3.956, 1.916, 13.771], [3.008, 3.249, 20.161], [0.921, 3.08, 22.637], [6.229, 0.395, 25.841], [7.98, 8.23, 24.738], [4.431, 3.149, 22.664], [0.978, 4.347, 26.214], [7.984, 9.603, 26.206], [4.548, 8.383, 22.693], [1.858, 1.698, 19.343], [0.98, 8.228, 24.738], [8.867, 7.492, 17.817], [4.775, 0.468, 22.072], [0.119, 7.783, 20.277], [4.478, 1.543, 26.268], [4.48, 2.982, 24.74], [4.483, 8.228, 24.739], [0.974, 6.789, 26.268], [6.231, 9.64, 24.257], [9.726, 5.643, 25.843], [6.124, 2.228, 22.014], [1.194, 8.326, 22.601], [0.981, 2.981, 24.738], [2.728, 5.642, 25.845], [0.884, 5.276, 21.386], [7.978, 1.543, 26.267], [6.232, 4.388, 24.259], [8.838, 0.955, 20.085], [8.382, 5.298, 20.974], [5.196, 5.099, 15.732], [1.621, 2.787, 13.596], [4.782, 7.228, 14.275], [5.811, 3.472, 13.862], [3.777, 0.561, 16.035], [5.019, 9.789, 14.452], [6.755, 7.792, 15.725], [0.343, 5.939, 18.152], [5.141, 2.419, 17.333], [9.334, 10.198, 16.377], [0.972, 7.929, 12.131], [4.17, 8.435, 17.23], [2.871, 0.26, 18.441], [9.847, 0.065, 21.521], [9.044, 4.405, 17.889], [6.011, 5.966, 21.908], [7.12, 1.23, 13.063], [4.802, 0.194, 12.175], [2.571, 6.629, 19.144], [7.836, 5.694, 16.097], [0.022, 0.724, 18.826], [0.055, 3.997, 15.11], [10.09, 2.153, 16.544], [1.647, 1.432, 15.473], [3.538, 5.757, 21.678], [7.374, 5.672, 13.615], [7.56, 9.86, 14.732], [6.507, 8.392, 18.182], [4.225, 4.526, 17.965], [2.01, 5.512, 14.254]]}, "run_times": ["melt and quench of 2 cells with the learned potential PET-MAD, 64 runs (174 atoms): 2,699 to 5,147 s each on 4 vCPUs (AMD EPYC, Intel Xeon).", "r²SCAN relaxation, 128 runs (174 atoms): 419 to 4,135 s each on 16 vCPUs (AMD EPYC, Intel Xeon).", "a step, with no result as it stopped with an error, 8 runs: 7 to 9 s each on 16 vCPUs (AMD EPYC, Intel Xeon)."]}